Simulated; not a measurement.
{"formula": "Na2TlMnF8", "space_group": "C2/m", "property": "relaxed structure and formation energy", "method": {"name": "r²SCAN+U (U = 1.7 eV on Mn)", "program": "our DFT code", "known_error": "On oxides and halides with a U in our tests, it missed measured formation enthalpies by 0.03 eV per atom and volumes by 1% on average. Its competing phases and elements may have used any of our builds. Put on one zero, their energies agreed within 0.13 meV per atom in nine of ten, but about one magnetic run in fifty ended in another state."}, "notes": ["A learned potential took the relaxation's first steps, and DFT finished it. No distortion of lower symmetry was looked for, except any that an order of spins or orbitals brings, so the crystal may be unstable against one.", "The values with spin–orbit coupling rest on a further run, with no atom moved and the spins started along c. All the others leave it out. In our tests on six compounds, our DFT code and VASP differed by 0.01 eV per atom on average in the coupling's effect on the formation energy.", "The hull is built from a list of measured and predicted phases of these elements, in the same method. Most of those were relaxed by a learned potential and then loosely by DFT, which in a few left the potential's cell as it was.", "The energies of the metals with a U, and of O₂, F₂ and Cl₂, each have a shift that is fitted to measured formation enthalpies.", "In our tests on fluorides of Cr and Co, the method favoured the metal's higher valence by about 0.2 eV per metal atom, which bears on the energy above the hull.", "A label such as F1 counts that element's sites, in the structure's order.", "The formation energy is relative to bcc Na, hcp Tl, Mn's fitted energy and F₂'s fitted energy.", "Our list of phases has no other structure of this formula, so none was compared.", "In our tests on five chlorides and bromides, the gap in r²SCAN with a U was up to 1.5 eV too narrow. We have tested no fluoride, whose gap may be several eV too narrow.", "r²SCAN+U can choose the wrong magnetic order, or give one to a crystal that really has none."], "caution": "Some of these results are doubtful; see the notes after them.", "values": {"formation_energy_eV_per_atom": -2.626, "energy_above_hull_meV_per_atom": 29, "band_gap_eV": 2.1, "gap_is_direct": true, "least_direct_gap_eV": 2.1, "density_g_per_cm3": 4.55, "volume_Å3_per_atom": 13.89, "magnetic_order": "ferromagnetic", "kind_of_order_is_decided_in_this_method": false, "net_moment_μB_per_formula_unit": 4.0, "formation_energy_with_spin_orbit_eV_per_atom": -2.615, "band_gap_with_spin_orbit_eV": 2.1, "dimensions_of_bonding": 3, "is_polar": false, "nearest_neighbours_Å": {"Mn–F": 1.82, "Tl–F": 2.07, "Na–F": 2.25}, "neighbours": {"Na": "6 F (3 at 2.25, 1 at 2.28 and 2 at 2.29 Å) [NaF₆ octahedron, angles 76 to 97°]", "Tl": "6 F (2 at 2.07, 2 at 2.21 and 2 at 2.30 Å) [TlF₆ octahedron, uneven bonds, angles 71 to 109°]", "Mn": "6 F (2 at 1.82, 2 at 1.95 and 2 at 2.10 Å) [MnF₆ octahedron, uneven bonds, angles 81 to 99°]", "F1": "1 Tl at 2.07 Å and 2 Na at 2.25 Å", "F2": "1 Mn at 1.82 Å and 2 Na at 2.29 Å", "F3 and F4": "1 Mn at 1.95 to 2.10 Å, 1 Na at 2.25 to 2.28 Å and 1 Tl at 2.21 to 2.30 Å"}, "shortest_distances_of_other_pairs_Å": {"Na–Na": 3.21, "Tl–Mn": 3.38, "Na–Mn": 3.8, "Na–Tl": 3.88}, "lowest_mixture_of_other_formulas": [{"formula": "NaMnF4", "space_group": "P2_1/c", "share_of_atoms": 0.5, "formation_energy_eV_per_atom": -2.92, "structure_is_from": "the Materials Project"}, {"formula": "NaTlF4", "space_group": "P4/mmm", "share_of_atoms": 0.5, "formation_energy_eV_per_atom": -2.391, "structure_is_by_analogy": true}], "energy_above_that_mixture_meV_per_atom": 29}, "structure": {"cell": {"a": 7.158, "b": 6.891, "c": 6.762, "beta": 91.44}, "sites": [["Na", "4i", 0.498, 0, 0.7373], ["Tl", "2a", 0, 0, 0], ["Mn", "2c", 0, 0, 0.5], ["F", "4g", 0, 0.3003, 0], ["F", "4h", 0, 0.2638, 0.5], ["F", "4i", 0.1796, 0, 0.7226], ["F", "4i", 0.1873, 0, 0.2652]], "relaxed_in": "r²SCAN+U (U = 1.7 eV on Mn)", "before_relaxation": {"source": "a calculated one from the Alexandria database", "space_group": "C2/m", "cell": {"a": 7.352, "b": 7.032, "c": 6.861, "beta": 91.79}, "sites": [["Na", "4i", 0.4988, 0, 0.7381], ["Tl", "2a", 0, 0, 0], ["Mn", "2c", 0, 0, 0.5], ["F", "4g", 0, 0.2988, 0], ["F", "4h", 0, 0.2641, 0.5], ["F", "4i", 0.1777, 0, 0.7213], ["F", "4i", 0.1859, 0, 0.2636]]}}, "notes_on_the_results": {"notes": ["Another state ties with parallel spins, which are shown by convention.", "The lowest orders that were compared lie within 1 meV per magnetic atom of each other, so in this method the crystal would order only below about 10 K, if at all, unless other pairs of spins couple more strongly.", "Through its 6 F, Na shares edges with 2 Na, and corners with 4 Tl and 4 Mn. Through its 6 F, Tl shares edges with 2 Mn, and corners with 8 Na. Through its 6 F, Mn shares edges with 2 Tl, and corners with 8 Na.", "The relaxed crystal is itself among the listed phases, one from Alexandria.", "The magnetic order is undecided, since the lowest states are too close to rank with confidence.", "The gap depends on the order: in r²SCAN+U and on the same k-points, another state, with opposed spins and no net moment, has a gap that is 0.12 eV wider.", "Occupations of the d shells' natural orbitals, out of 1 for each spin, with U = 1.7 eV on Mn: Mn, majority 0.99 × 4, 0.35 and minority 0.21, 0.12, 0.08, 0.07, 0.04.", "The electrons with a U may settle in several states, and this is the lowest that a search found in this cell.", "The band gap is direct, at Γ. Both edges of the gap belong to the majority spin."]}, "run_times": {"relaxation_and_ground_state": ["The learned potential PET-OMat, first guess at the structure, which DFT may not use (12 atoms): 8 s on 4 vCPUs (Intel Xeon).", "Our DFT code, r²SCAN+U single point, 8 runs (spin-polarised): from 7 s (12 atoms, 72 k-points, light settings) to 25 s (24 atoms, 32 k-points, light settings) on 4 vCPUs, summing to 1.8 min.", "Our DFT code, r²SCAN+U single point, 3 runs (24 atoms, spin-polarised, light settings): from 7 s (32 k-points) to 8 s (36 k-points) on 16 vCPUs, summing to 22 s.", "Our DFT code, r²SCAN+U search for the lowest filling of the orbitals, 2 runs (12 atoms, 18 k-points, spin-polarised, light settings): 7 to 10 s each on 4 vCPUs.", "Our DFT code, r²SCAN+U relaxation, 3 runs (spin-polarised): from 11 s (12 atoms, 64 k-points, 9 steps) to 25 s (24 atoms, 128 k-points, 2 steps) on 16 vCPUs, summing to 48 s.", "Our DFT code, r²SCAN+U single point with band energies, 2 runs (12 atoms, 256 k-points, spin-polarised): 10 s (bands at 25 k-points) and 11 s (bands at 107 k-points) on 16 vCPUs (AMD EPYC).", "Our DFT code, r²SCAN+U single point with band energies (12 atoms, 32 k-points, bands at 16 k-points, spin-polarised): 26 s on 4 vCPUs (Intel Xeon).", "Our DFT code, r²SCAN+U+SOC single point with band energies (12 atoms, 32 k-points, bands at 16 k-points): 13 s on 16 vCPUs (Intel Xeon).", "Together these used 38 vCPU-minutes."]}}